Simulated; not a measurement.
{"material": "amorphous Hf₀.₆Zr₀.₄O₂ on GaN", "family": "amorphous insulators on GaN and silicon carbide", "design": {"channel": "GaN", "host": "Hf", "guest": "Zr", "share": 0.4, "nitrogen": 0}, "what": "one periodic stack of amorphous Hf₀.₆Zr₀.₄O₂ and GaN(0001), with two interfaces", "formula": "Ga120Hf21Zr14H18N120O79", "method": "Quenched from the melt with the learned potential PET-MAD, and partly relaxed in r²SCAN with the channel's inner planes held. The barriers use this stack's line-up, HSE06 edges for the channel, and dielectric-dependent PBE0 edges for the vibrating glass. The channel is two mirrored halves, whose backs are capped with hydrogen and face each other across a gap.", "check_against_measurements": {"summary": "Barriers for holes were compared with 18 photoemission values from three groups, mostly of simple oxides on GaN. A change of insulator within one group's values was 0.63 eV off, against 1.03 eV for predicting no change, but among the metal oxides alone it was hardly better than predicting no change. Barriers for electrons failed the same check (1.6 eV off, no better than no change), and oxynitrides, the interface's own dipole and the other properties are unchecked.", "properties": {"barrier for holes": {"bar": "missed, with an error in a change of 0.63 eV, where 0.5 was allowed and predicting no change gives 1.03", "least_change_taken_as_resolved": "0.65 eV"}}, "failed": {"barrier for electrons": "an error in a change of 1.63 eV, against a bar of 0.50 and 1.60 for predicting no change"}}, "known_limit": "Against 12 measured cases on GaN and SiC, ten of this method's conduction edges were within about 0.8 eV, as often high as low. MgO's was about 3 eV too low, and that of an oxide of Al and Ti 1.5 eV too high. So a change in the barrier for electrons between insulators was no better than predicting none.", "caveats": ["By our own rule, a cell is partly crystallised if its cations' strongest Bragg peak is over half a perfect crystal's. Glassy ones have 0.15 to 0.4 of it, and some lie between.", "The hybrid's gaps of these glasses can miss those of real films by about 2 eV either way. Silica's is 9.9 eV against a measured 8.9 (Afanas'ev and Stesmans, 2000), and MgO's barriers on GaN are 2.3 eV for holes and 0.1 for electrons, against a measured 1.2 and 2.8 (Supardan and colleagues, 2019)."], "against_photoemission": "This very pair wasn't compared. In the check's HfO₂ on GaN, the barrier for holes is 0.31 eV above the median of 2 series of measurements (whose values span 1.3 eV). This design may miss by another amount.", "quench_ps": 13.8, "partly_crystallised": false, "strongest_bragg_peak_of_the_cations": 0.374, "barriers_ev": {"electrons": 1.591, "holes": 1.052}, "r2scan_gap_at_one_k_point_ev": 2.136, "largest_force_left_ev_angstrom": 0.269, "structure_from_learned_potential": {"lattice_angstrom": [[9.567, 5.524, 0.0], [-9.567, 5.524, 0.0], [0.0, 0.0, 44.348]], "sites_fractional": [["Ga", 0.0058, 0.503, 0.6333], ["Ga", 0.171, 0.8389, 0.6341], ["Ga", 0.0018, 0.0004, 0.6323], ["Ga", 0.1706, 0.336, 0.6322], ["Ga", 0.3344, 0.6689, 0.63], ["Ga", 0.3371, 0.1729, 0.6334], ["Ga", 0.5031, 0.511, 0.6328], ["Ga", 0.6721, 0.8383, 0.6303], ["Ga", 0.5001, 0.002, 0.6323], ["Ga", 0.6719, 0.3333, 0.6304], ["Ga", 0.8353, 0.6635, 0.6335], ["Ga", 0.8371, 0.1677, 0.6329], ["N", 0.1685, 0.6722, 0.6182], ["N", 0.3345, 0.0051, 0.6186], ["N", 0.1691, 0.1682, 0.6185], ["N", 0.3338, 0.5022, 0.617], ["N", 0.5026, 0.8364, 0.6176], ["N", 0.5044, 0.3407, 0.6195], ["N", 0.6722, 0.6704, 0.6181], ["N", 0.8376, 0.0041, 0.6173], ["N", 0.6694, 0.1642, 0.6173], ["N", 0.8397, 0.5002, 0.6175], ["N", 0.0021, 0.8323, 0.6192], ["N", 0.0024, 0.3345, 0.6188], ["Ga", 0.1662, 0.6674, 0.5741], ["Ga", 0.3331, 0.0004, 0.5744], ["Ga", 0.167, 0.1668, 0.5743], ["Ga", 0.3332, 0.4999, 0.5735], ["Ga", 0.5005, 0.8342, 0.5737], ["Ga", 0.5002, 0.3342, 0.5746], ["Ga", 0.6676, 0.6667, 0.5741], ["Ga", 0.8342, 0.0011, 0.5737], ["Ga", 0.6673, 0.1659, 0.5738], ["Ga", 0.8347, 0.5004, 0.574], ["Ga", 0.0003, 0.8327, 0.5748], ["Ga", 0.0001, 0.3336, 0.5745], ["N", 0.0, 0.5, 0.5597], ["N", 0.1667, 0.8333, 0.5597], ["N", 0.0, 0.0, 0.5597], ["N", 0.1667, 0.3333, 0.5597], ["N", 0.3333, 0.6667, 0.5597], ["N", 0.3333, 0.1667, 0.5597], ["N", 0.5, 0.5, 0.5597], ["N", 0.6667, 0.8333, 0.5597], ["N", 0.5, 0.0, 0.5597], ["N", 0.6667, 0.3333, 0.5597], ["N", 0.8333, 0.6667, 0.5597], ["N", 0.8333, 0.1667, 0.5597], ["Ga", 0.0, 0.5, 0.5155], ["Ga", 0.1667, 0.8333, 0.5155], ["Ga", 0.0, 0.0, 0.5155], ["Ga", 0.1667, 0.3333, 0.5155], ["Ga", 0.3333, 0.6667, 0.5155], ["Ga", 0.3333, 0.1667, 0.5155], ["Ga", 0.5, 0.5, 0.5155], ["Ga", 0.6667, 0.8333, 0.5155], ["Ga", 0.5, 0.0, 0.5155], ["Ga", 0.6667, 0.3333, 0.5155], ["Ga", 0.8333, 0.6667, 0.5155], ["Ga", 0.8333, 0.1667, 0.5155], ["N", 0.1667, 0.6667, 0.5011], ["N", 0.3333, 1.0, 0.5011], ["N", 0.1667, 0.1667, 0.5011], ["N", 0.3333, 0.5, 0.5011], ["N", 0.5, 0.8333, 0.5011], ["N", 0.5, 0.3333, 0.5011], ["N", 0.6667, 0.6667, 0.5011], ["N", 0.8333, 1.0, 0.5011], ["N", 0.6667, 0.1667, 0.5011], ["N", 0.8333, 0.5, 0.5011], ["N", 0.0, 0.8333, 0.5011], ["N", 1.0, 0.3333, 0.5011], ["Ga", 0.1667, 0.6667, 0.457], ["Ga", 0.3333, 1.0, 0.457], ["Ga", 0.1667, 0.1667, 0.457], ["Ga", 0.3333, 0.5, 0.457], ["Ga", 0.5, 0.8333, 0.457], ["Ga", 0.5, 0.3333, 0.457], ["Ga", 0.6667, 0.6667, 0.457], ["Ga", 0.8333, 1.0, 0.457], ["Ga", 0.6667, 0.1667, 0.457], ["Ga", 0.8333, 0.5, 0.457], ["Ga", 0.0, 0.8333, 0.457], ["Ga", 1.0, 0.3333, 0.457], ["N", 0.0, 0.5, 0.4425], ["N", 0.1667, 0.8333, 0.4425], ["N", 0.0, 0.0, 0.4425], ["N", 0.1667, 0.3333, 0.4425], ["N", 0.3333, 0.6667, 0.4425], ["N", 0.3333, 0.1667, 0.4425], ["N", 0.5, 0.5, 0.4425], ["N", 0.6667, 0.8333, 0.4425], ["N", 0.5, 0.0, 0.4425], ["N", 0.6667, 0.3333, 0.4425], ["N", 0.8333, 0.6667, 0.4425], ["N", 0.8333, 0.1667, 0.4425], ["Ga", 0.0, 0.5, 0.3984], ["Ga", 0.1667, 0.8333, 0.3984], ["Ga", 0.0, 0.0, 0.3984], ["Ga", 0.1667, 0.3333, 0.3984], ["Ga", 0.3333, 0.6667, 0.3984], ["Ga", 0.3333, 0.1667, 0.3984], ["Ga", 0.5, 0.5, 0.3984], ["Ga", 0.6667, 0.8333, 0.3984], ["Ga", 0.5, 0.0, 0.3984], ["Ga", 0.6667, 0.3333, 0.3984], ["Ga", 0.8333, 0.6667, 0.3984], ["Ga", 0.8333, 0.1667, 0.3984], ["N", 0.1667, 0.6667, 0.384], ["N", 0.3333, 1.0, 0.384], ["N", 0.1667, 0.1667, 0.384], ["N", 0.3333, 0.5, 0.384], ["N", 0.5, 0.8333, 0.384], ["N", 0.5, 0.3333, 0.384], ["N", 0.6667, 0.6667, 0.384], ["N", 0.8333, 1.0, 0.384], ["N", 0.6667, 0.1667, 0.384], ["N", 0.8333, 0.5, 0.384], ["N", 0.0, 0.8333, 0.384], ["N", 1.0, 0.3333, 0.384], ["H", 0.3333, 1.0, 0.361], ["H", 0.1667, 0.1667, 0.361], ["H", 0.3333, 0.5, 0.361], ["H", 0.5, 0.8333, 0.361], ["H", 0.6667, 0.6667, 0.361], ["H", 0.6667, 0.1667, 0.361], ["H", 0.8333, 0.5, 0.361], ["H", 0.0, 0.8333, 0.361], ["H", 1.0, 0.3333, 0.361], ["Ga", 0.992, 0.4955, 0.9999], ["Ga", 0.1608, 0.8282, 0.9993], ["Ga", 0.9941, 0.9961, 0.0024], ["Ga", 0.1639, 0.335, 0.9997], ["Ga", 0.3275, 0.6647, 0.9986], ["Ga", 0.3253, 0.161, 0.0014], ["Ga", 0.494, 0.4944, 0.001], ["Ga", 0.6613, 0.8293, 0.0002], ["Ga", 0.4976, 0.9986, 0.9993], ["Ga", 0.6595, 0.3306, 0.9996], ["Ga", 0.828, 0.6622, 0.9969], ["Ga", 0.8321, 0.1647, 0.0006], ["N", 0.1614, 0.6632, 0.014], ["N", 0.3289, 0.9949, 0.0139], ["N", 0.1608, 0.1662, 0.0147], ["N", 0.3313, 0.5011, 0.0145], ["N", 0.4957, 0.831, 0.0138], ["N", 0.4928, 0.3276, 0.0151], ["N", 0.6631, 0.6633, 0.0137], ["N", 0.8269, 0.9961, 0.015], ["N", 0.6643, 0.1653, 0.0141], ["N", 0.8245, 0.4971, 0.0142], ["N", 0.994, 0.8276, 0.0142], ["N", 0.9958, 0.3313, 0.0146], ["Ga", 0.1664, 0.6663, 0.0581], ["Ga", 0.3329, 0.9989, 0.0582], ["Ga", 0.1662, 0.1674, 0.0587], ["Ga", 0.3333, 0.5007, 0.0583], ["Ga", 0.4992, 0.8328, 0.0581], ["Ga", 0.4998, 0.3328, 0.0588], ["Ga", 0.6671, 0.6664, 0.058], ["Ga", 0.8322, 0.9995, 0.0589], ["Ga", 0.6664, 0.1667, 0.0582], ["Ga", 0.832, 0.5001, 0.058], ["Ga", 0.9989, 0.8315, 0.0583], ["Ga", 0.9997, 0.3334, 0.0585], ["N", 0.0, 0.5, 0.073], ["N", 0.1667, 0.8333, 0.073], ["N", 0.0, 0.0, 0.073], ["N", 0.1667, 0.3333, 0.073], ["N", 0.3333, 0.6667, 0.073], ["N", 0.3333, 0.1667, 0.073], ["N", 0.5, 0.5, 0.073], ["N", 0.6667, 0.8333, 0.073], ["N", 0.5, 0.0, 0.073], ["N", 0.6667, 0.3333, 0.073], ["N", 0.8333, 0.6667, 0.073], ["N", 0.8333, 0.1667, 0.073], ["Ga", 0.0, 0.5, 0.1171], ["Ga", 0.1667, 0.8333, 0.1171], ["Ga", 0.0, 0.0, 0.1171], ["Ga", 0.1667, 0.3333, 0.1171], ["Ga", 0.3333, 0.6667, 0.1171], ["Ga", 0.3333, 0.1667, 0.1171], ["Ga", 0.5, 0.5, 0.1171], ["Ga", 0.6667, 0.8333, 0.1171], ["Ga", 0.5, 0.0, 0.1171], ["Ga", 0.6667, 0.3333, 0.1171], ["Ga", 0.8333, 0.6667, 0.1171], ["Ga", 0.8333, 0.1667, 0.1171], ["N", 0.1667, 0.6667, 0.1316], ["N", 0.3333, 1.0, 0.1316], ["N", 0.1667, 0.1667, 0.1316], ["N", 0.3333, 0.5, 0.1316], ["N", 0.5, 0.8333, 0.1316], ["N", 0.5, 0.3333, 0.1316], ["N", 0.6667, 0.6667, 0.1316], ["N", 0.8333, 1.0, 0.1316], ["N", 0.6667, 0.1667, 0.1316], ["N", 0.8333, 0.5, 0.1316], ["N", 0.0, 0.8333, 0.1316], ["N", 1.0, 0.3333, 0.1316], ["Ga", 0.1667, 0.6667, 0.1757], ["Ga", 0.3333, 1.0, 0.1757], ["Ga", 0.1667, 0.1667, 0.1757], ["Ga", 0.3333, 0.5, 0.1757], ["Ga", 0.5, 0.8333, 0.1757], ["Ga", 0.5, 0.3333, 0.1757], ["Ga", 0.6667, 0.6667, 0.1757], ["Ga", 0.8333, 1.0, 0.1757], ["Ga", 0.6667, 0.1667, 0.1757], ["Ga", 0.8333, 0.5, 0.1757], ["Ga", 0.0, 0.8333, 0.1757], ["Ga", 1.0, 0.3333, 0.1757], ["N", 0.0, 0.5, 0.1901], ["N", 0.1667, 0.8333, 0.1901], ["N", 0.0, 0.0, 0.1901], ["N", 0.1667, 0.3333, 0.1901], ["N", 0.3333, 0.6667, 0.1901], ["N", 0.3333, 0.1667, 0.1901], ["N", 0.5, 0.5, 0.1901], ["N", 0.6667, 0.8333, 0.1901], ["N", 0.5, 0.0, 0.1901], ["N", 0.6667, 0.3333, 0.1901], ["N", 0.8333, 0.6667, 0.1901], ["N", 0.8333, 0.1667, 0.1901], ["Ga", 0.0, 0.5, 0.2343], ["Ga", 0.1667, 0.8333, 0.2343], ["Ga", 0.0, 0.0, 0.2343], ["Ga", 0.1667, 0.3333, 0.2343], ["Ga", 0.3333, 0.6667, 0.2343], ["Ga", 0.3333, 0.1667, 0.2343], ["Ga", 0.5, 0.5, 0.2343], ["Ga", 0.6667, 0.8333, 0.2343], ["Ga", 0.5, 0.0, 0.2343], ["Ga", 0.6667, 0.3333, 0.2343], ["Ga", 0.8333, 0.6667, 0.2343], ["Ga", 0.8333, 0.1667, 0.2343], ["N", 0.1667, 0.6667, 0.2487], ["N", 0.3333, 1.0, 0.2487], ["N", 0.1667, 0.1667, 0.2487], ["N", 0.3333, 0.5, 0.2487], ["N", 0.5, 0.8333, 0.2487], ["N", 0.5, 0.3333, 0.2487], ["N", 0.6667, 0.6667, 0.2487], ["N", 0.8333, 1.0, 0.2487], ["N", 0.6667, 0.1667, 0.2487], ["N", 0.8333, 0.5, 0.2487], ["N", 0.0, 0.8333, 0.2487], ["N", 1.0, 0.3333, 0.2487], ["H", 0.3333, 1.0, 0.2717], ["H", 0.1667, 0.1667, 0.2717], ["H", 0.3333, 0.5, 0.2717], ["H", 0.5, 0.8333, 0.2717], ["H", 0.6667, 0.6667, 0.2717], ["H", 0.6667, 0.1667, 0.2717], ["H", 0.8333, 0.5, 0.2717], ["H", 0.0, 0.8333, 0.2717], ["H", 1.0, 0.3333, 0.2717], ["O", 0.4973, 0.0191, 0.6737], ["O", 0.7021, 0.0286, 0.791], ["O", 0.4782, 0.5433, 0.673], ["O", 0.8801, 0.3728, 0.7201], ["O", 0.9513, 0.9591, 0.7759], ["O", 0.063, 0.0312, 0.8492], ["Zr", 0.756, 0.4651, 0.7027], ["Hf", 0.6834, 0.1764, 0.9339], ["O", 0.2029, 0.3308, 0.7298], ["Zr", 0.8449, 0.9619, 0.7029], ["O", 0.6241, 0.2499, 0.7268], ["O", 0.0328, 0.8261, 0.9032], ["Hf", 0.83, 0.9876, 0.932], ["O", 0.4048, 0.0129, 0.7369], ["O", 0.173, 0.3717, 0.9597], ["O", 0.4415, 0.5697, 0.7293], ["O", 0.5368, 0.1121, 0.787], ["Hf", 0.6404, 0.6391, 0.9312], ["O", 0.9266, 0.313, 0.7837], ["Zr", 0.9037, 0.8533, 0.8692], ["O", 0.3361, 0.189, 0.6757], ["O", 0.2371, 0.3539, 0.8436], ["O", 0.0994, 0.9669, 0.7297], ["Hf", 0.1684, 0.7256, 0.8117], ["O", 0.6081, 0.4717, 0.9063], ["Hf", 0.4041, 0.0554, 0.8719], ["O", 0.5139, 0.9999, 0.9574], ["O", 0.6648, 0.8224, 0.9574], ["O", 0.3375, 0.209, 0.7323], ["O", 0.1376, 0.8274, 0.9572], ["Hf", 0.9439, 0.4768, 0.761], ["O", 0.4978, 0.4766, 0.9591], ["O", 0.0694, 0.7038, 0.7337], ["O", 0.7781, 0.7844, 0.7275], ["O", 0.5346, 0.2045, 0.9051], ["O", 0.8779, 0.5367, 0.8938], ["O", 0.3325, 0.4859, 0.7946], ["O", 0.6443, 0.9692, 0.7229], ["O", 0.8155, 0.6575, 0.9544], ["O", 0.7682, 0.7004, 0.7867], ["Zr", 0.6838, 0.376, 0.8781], ["Hf", 0.7685, 0.5465, 0.8151], ["O", 0.5674, 0.7569, 0.7704], ["O", 0.3409, 0.191, 0.8473], ["O", 0.5441, 0.4374, 0.7802], ["Zr", 0.1291, 0.9825, 0.933], ["O", 0.0036, 0.0582, 0.9047], ["Hf", 0.4007, 0.3677, 0.8184], ["O", 0.96, 0.1405, 0.7271], ["O", 0.8165, 0.419, 0.8411], ["O", 0.1208, 0.5639, 0.8408], ["O", 0.0474, 0.5122, 0.6746], ["O", 0.7744, 0.8756, 0.8387], ["Hf", 0.6302, 0.6047, 0.7506], ["Zr", 0.1927, 0.0344, 0.8182], ["O", 0.7981, 0.2871, 0.8984], ["Zr", 0.9906, 0.4373, 0.876], ["Hf", 0.509, 0.2441, 0.7616], ["O", 0.3033, 0.1474, 0.9596], ["Hf", 0.6623, 0.1383, 0.6978], ["O", 0.6738, 0.8514, 0.6725], ["O", 0.1841, 0.3432, 0.674], ["O", 0.9662, 0.6307, 0.7918], ["O", 0.3255, 0.1922, 0.7893], ["O", 0.3729, 0.7645, 0.7277], ["O", 0.139, 0.8779, 0.7877], ["Hf", 0.2797, 0.0247, 0.7069], ["O", 0.5718, 0.4477, 0.7173], ["Zr", 0.1763, 0.218, 0.8797], ["O", 0.6232, 0.2977, 0.9583], ["Zr", 0.2491, 0.4926, 0.9255], ["O", 0.7358, 0.3718, 0.7855], ["O", 0.2734, 0.102, 0.9008], ["O", 0.8172, 0.6141, 0.6732], ["O", 0.5912, 0.1714, 0.8495], ["O", 0.1303, 0.5831, 0.9083], ["O", 0.9347, 0.2734, 0.8406], ["Hf", 0.1007, 0.3758, 0.8127], ["O", 0.262, 0.9127, 0.8392], ["O", 0.981, 0.9899, 0.9606], ["O", 0.845, 0.1645, 0.6764], ["O", 0.5889, 0.4518, 0.8404], ["O", 0.1934, 0.8515, 0.6772], ["Zr", 0.1259, 0.1501, 0.7541], ["O", 0.6687, 0.9995, 0.9127], ["Hf", 0.9682, 0.7871, 0.7584], ["Zr", 0.9987, 0.6432, 0.9297], ["O", 0.1066, 0.2132, 0.7939], ["O", 0.3231, 0.354, 0.9095], ["O", 0.8118, 0.5725, 0.744], ["O", 0.0985, 0.3467, 0.8939], ["O", 0.3896, 0.898, 0.8959], ["Hf", 0.7621, 0.8858, 0.7962], ["O", 0.8263, 0.1485, 0.9581], ["O", 0.1392, 0.5516, 0.7841], ["O", 0.1485, 0.5162, 0.7297], ["O", 0.7683, 0.808, 0.9049], ["O", 0.4656, 0.6512, 0.9141], ["Hf", 0.4481, 0.298, 0.9323], ["O", 0.3258, 0.6807, 0.9569], ["O", 0.9798, 0.9847, 0.6729], ["O", 0.8893, 0.7023, 0.8433], ["O", 0.6925, 0.3109, 0.6707], ["Hf", 0.1789, 0.6787, 0.7014], ["Zr", 0.5008, 0.7327, 0.698], ["Hf", 0.328, 0.6134, 0.7634], ["O", 0.9654, 0.5023, 0.96], ["Hf", 0.518, 0.9434, 0.7633], ["O", 0.3535, 0.7899, 0.788], ["Zr", 0.7448, 0.2243, 0.8139], ["Hf", 0.0404, 0.3342, 0.7049], ["O", 0.3412, 0.694, 0.6718], ["Zr", 0.4709, 0.8354, 0.9275], ["Hf", 0.3641, 0.3701, 0.7016]]}, "structure_after_r2scan": {"lattice_angstrom": [[9.567, 5.524, 0.0], [-9.567, 5.524, 0.0], [0.0, 0.0, 44.348]], "sites_fractional": [["Ga", 0.9997, 0.5065, 0.6301], ["Ga", 0.1702, 0.8379, 0.6347], ["Ga", 0.0013, 0.0006, 0.6332], ["Ga", 0.1683, 0.3364, 0.6319], ["Ga", 0.333, 0.6708, 0.6283], ["Ga", 0.3359, 0.173, 0.6335], ["Ga", 0.5013, 0.5075, 0.6315], ["Ga", 0.6713, 0.839, 0.6329], ["Ga", 0.4992, 0.0036, 0.6335], ["Ga", 0.6707, 0.3324, 0.6321], ["Ga", 0.8322, 0.6655, 0.634], ["Ga", 0.8368, 0.1678, 0.6348], ["N", 0.1674, 0.6734, 0.6169], ["N", 0.3339, 0.0051, 0.619], ["N", 0.1684, 0.1687, 0.6186], ["N", 0.3328, 0.5026, 0.6168], ["N", 0.5044, 0.8397, 0.6182], ["N", 0.5039, 0.3386, 0.6194], ["N", 0.6692, 0.6724, 0.6183], ["N", 0.836, 0.0035, 0.6184], ["N", 0.6693, 0.1651, 0.6185], ["N", 0.831, 0.5003, 0.6169], ["N", 0.0017, 0.8325, 0.6196], ["N", 0.9997, 0.3362, 0.6191], ["Ga", 0.1663, 0.6682, 0.5734], ["Ga", 0.3331, 0.0003, 0.5747], ["Ga", 0.1668, 0.1664, 0.5744], ["Ga", 0.333, 0.4997, 0.5733], ["Ga", 0.502, 0.8355, 0.5741], ["Ga", 0.5006, 0.3338, 0.5746], ["Ga", 0.6677, 0.6679, 0.5743], ["Ga", 0.8336, 0.0008, 0.5745], ["Ga", 0.6674, 0.1661, 0.5745], ["Ga", 0.8325, 0.5002, 0.5737], ["Ga", 0.0003, 0.8327, 0.5751], ["Ga", 0.9993, 0.3329, 0.5745], ["N", 0.0, 0.5, 0.5597], ["N", 0.1667, 0.8333, 0.5597], ["N", 0.0, 0.0, 0.5597], ["N", 0.1667, 0.3333, 0.5597], ["N", 0.3333, 0.6667, 0.5597], ["N", 0.3333, 0.1667, 0.5597], ["N", 0.5, 0.5, 0.5597], ["N", 0.6667, 0.8333, 0.5597], ["N", 0.5, 0.0, 0.5597], ["N", 0.6667, 0.3333, 0.5597], ["N", 0.8333, 0.6667, 0.5597], ["N", 0.8333, 0.1667, 0.5597], ["Ga", 0.0, 0.5, 0.5155], ["Ga", 0.1667, 0.8333, 0.5155], ["Ga", 0.0, 0.0, 0.5155], ["Ga", 0.1667, 0.3333, 0.5155], ["Ga", 0.3333, 0.6667, 0.5155], ["Ga", 0.3333, 0.1667, 0.5155], ["Ga", 0.5, 0.5, 0.5155], ["Ga", 0.6667, 0.8333, 0.5155], ["Ga", 0.5, 0.0, 0.5155], ["Ga", 0.6667, 0.3333, 0.5155], ["Ga", 0.8333, 0.6667, 0.5155], ["Ga", 0.8333, 0.1667, 0.5155], ["N", 0.1667, 0.6667, 0.5011], ["N", 0.3333, 1.0, 0.5011], ["N", 0.1667, 0.1667, 0.5011], ["N", 0.3333, 0.5, 0.5011], ["N", 0.5, 0.8333, 0.5011], ["N", 0.5, 0.3333, 0.5011], ["N", 0.6667, 0.6667, 0.5011], ["N", 0.8333, 1.0, 0.5011], ["N", 0.6667, 0.1667, 0.5011], ["N", 0.8333, 0.5, 0.5011], ["N", 0.0, 0.8333, 0.5011], ["N", 1.0, 0.3333, 0.5011], ["Ga", 0.1667, 0.6667, 0.457], ["Ga", 0.3333, 1.0, 0.457], ["Ga", 0.1667, 0.1667, 0.457], ["Ga", 0.3333, 0.5, 0.457], ["Ga", 0.5, 0.8333, 0.457], ["Ga", 0.5, 0.3333, 0.457], ["Ga", 0.6667, 0.6667, 0.457], ["Ga", 0.8333, 1.0, 0.457], ["Ga", 0.6667, 0.1667, 0.457], ["Ga", 0.8333, 0.5, 0.457], ["Ga", 0.0, 0.8333, 0.457], ["Ga", 1.0, 0.3333, 0.457], ["N", 0.0, 0.5, 0.4425], ["N", 0.1667, 0.8333, 0.4425], ["N", 0.0, 0.0, 0.4425], ["N", 0.1667, 0.3333, 0.4425], ["N", 0.3333, 0.6667, 0.4425], ["N", 0.3333, 0.1667, 0.4425], ["N", 0.5, 0.5, 0.4425], ["N", 0.6667, 0.8333, 0.4425], ["N", 0.5, 0.0, 0.4425], ["N", 0.6667, 0.3333, 0.4425], ["N", 0.8333, 0.6667, 0.4425], ["N", 0.8333, 0.1667, 0.4425], ["Ga", 0.0, 0.5, 0.3984], ["Ga", 0.1667, 0.8333, 0.3984], ["Ga", 0.0, 0.0, 0.3984], ["Ga", 0.1667, 0.3333, 0.3984], ["Ga", 0.3333, 0.6667, 0.3984], ["Ga", 0.3333, 0.1667, 0.3984], ["Ga", 0.5, 0.5, 0.3984], ["Ga", 0.6667, 0.8333, 0.3984], ["Ga", 0.5, 0.0, 0.3984], ["Ga", 0.6667, 0.3333, 0.3984], ["Ga", 0.8333, 0.6667, 0.3984], ["Ga", 0.8333, 0.1667, 0.3984], ["N", 0.1667, 0.6667, 0.384], ["N", 0.3333, 1.0, 0.384], ["N", 0.1667, 0.1667, 0.384], ["N", 0.3333, 0.5, 0.384], ["N", 0.5, 0.8333, 0.384], ["N", 0.5, 0.3333, 0.384], ["N", 0.6667, 0.6667, 0.384], ["N", 0.8333, 1.0, 0.384], ["N", 0.6667, 0.1667, 0.384], ["N", 0.8333, 0.5, 0.384], ["N", 0.0, 0.8333, 0.384], ["N", 1.0, 0.3333, 0.384], ["H", 0.3333, 1.0, 0.361], ["H", 0.1667, 0.1667, 0.361], ["H", 0.3333, 0.5, 0.361], ["H", 0.5, 0.8333, 0.361], ["H", 0.6667, 0.6667, 0.361], ["H", 0.6667, 0.1667, 0.361], ["H", 0.8333, 0.5, 0.361], ["H", 0.0, 0.8333, 0.361], ["H", 1.0, 0.3333, 0.361], ["Ga", 0.9961, 0.4962, 0.0003], ["Ga", 0.1646, 0.8285, 0.9999], ["Ga", 0.998, 0.9958, 0.0025], ["Ga", 0.1674, 0.3352, 0.9998], ["Ga", 0.3316, 0.6648, 0.9987], ["Ga", 0.3294, 0.1617, 0.0016], ["Ga", 0.4979, 0.4944, 0.0008], ["Ga", 0.6652, 0.8291, 1.0], ["Ga", 0.5017, 0.9983, 0.9992], ["Ga", 0.6633, 0.3296, 0.9997], ["Ga", 0.8319, 0.6621, 0.9972], ["Ga", 0.8359, 0.1644, 0.0008], ["N", 0.1657, 0.6636, 0.0142], ["N", 0.3332, 0.9955, 0.0139], ["N", 0.1644, 0.1662, 0.0147], ["N", 0.3352, 0.5011, 0.0145], ["N", 0.4997, 0.831, 0.0139], ["N", 0.4968, 0.3279, 0.015], ["N", 0.6664, 0.6631, 0.0137], ["N", 0.8307, 0.9958, 0.0149], ["N", 0.668, 0.1647, 0.0142], ["N", 0.828, 0.4966, 0.0142], ["N", 0.9974, 0.8275, 0.0144], ["N", 0.9994, 0.3314, 0.0146], ["Ga", 0.1669, 0.6664, 0.0582], ["Ga", 0.3335, 0.999, 0.0583], ["Ga", 0.1666, 0.1674, 0.0587], ["Ga", 0.3338, 0.5008, 0.0583], ["Ga", 0.4998, 0.8329, 0.058], ["Ga", 0.5001, 0.3329, 0.0587], ["Ga", 0.6674, 0.6663, 0.0579], ["Ga", 0.8325, 0.9994, 0.0588], ["Ga", 0.6668, 0.1666, 0.0582], ["Ga", 0.8323, 0.5, 0.058], ["Ga", 0.9992, 0.8314, 0.0583], ["Ga", 0.0001, 0.3334, 0.0585], ["N", 0.0, 0.5, 0.073], ["N", 0.1667, 0.8333, 0.073], ["N", 0.0, 0.0, 0.073], ["N", 0.1667, 0.3333, 0.073], ["N", 0.3333, 0.6667, 0.073], ["N", 0.3333, 0.1667, 0.073], ["N", 0.5, 0.5, 0.073], ["N", 0.6667, 0.8333, 0.073], ["N", 0.5, 0.0, 0.073], ["N", 0.6667, 0.3333, 0.073], ["N", 0.8333, 0.6667, 0.073], ["N", 0.8333, 0.1667, 0.073], ["Ga", 0.0, 0.5, 0.1171], ["Ga", 0.1667, 0.8333, 0.1171], ["Ga", 0.0, 0.0, 0.1171], ["Ga", 0.1667, 0.3333, 0.1171], ["Ga", 0.3333, 0.6667, 0.1171], ["Ga", 0.3333, 0.1667, 0.1171], ["Ga", 0.5, 0.5, 0.1171], ["Ga", 0.6667, 0.8333, 0.1171], ["Ga", 0.5, 0.0, 0.1171], ["Ga", 0.6667, 0.3333, 0.1171], ["Ga", 0.8333, 0.6667, 0.1171], ["Ga", 0.8333, 0.1667, 0.1171], ["N", 0.1667, 0.6667, 0.1316], ["N", 0.3333, 1.0, 0.1316], ["N", 0.1667, 0.1667, 0.1316], ["N", 0.3333, 0.5, 0.1316], ["N", 0.5, 0.8333, 0.1316], ["N", 0.5, 0.3333, 0.1316], ["N", 0.6667, 0.6667, 0.1316], ["N", 0.8333, 1.0, 0.1316], ["N", 0.6667, 0.1667, 0.1316], ["N", 0.8333, 0.5, 0.1316], ["N", 0.0, 0.8333, 0.1316], ["N", 1.0, 0.3333, 0.1316], ["Ga", 0.1667, 0.6667, 0.1757], ["Ga", 0.3333, 1.0, 0.1757], ["Ga", 0.1667, 0.1667, 0.1757], ["Ga", 0.3333, 0.5, 0.1757], ["Ga", 0.5, 0.8333, 0.1757], ["Ga", 0.5, 0.3333, 0.1757], ["Ga", 0.6667, 0.6667, 0.1757], ["Ga", 0.8333, 1.0, 0.1757], ["Ga", 0.6667, 0.1667, 0.1757], ["Ga", 0.8333, 0.5, 0.1757], ["Ga", 0.0, 0.8333, 0.1757], ["Ga", 1.0, 0.3333, 0.1757], ["N", 0.0, 0.5, 0.1901], ["N", 0.1667, 0.8333, 0.1901], ["N", 0.0, 0.0, 0.1901], ["N", 0.1667, 0.3333, 0.1901], ["N", 0.3333, 0.6667, 0.1901], ["N", 0.3333, 0.1667, 0.1901], ["N", 0.5, 0.5, 0.1901], ["N", 0.6667, 0.8333, 0.1901], ["N", 0.5, 0.0, 0.1901], ["N", 0.6667, 0.3333, 0.1901], ["N", 0.8333, 0.6667, 0.1901], ["N", 0.8333, 0.1667, 0.1901], ["Ga", 0.0, 0.5, 0.2343], ["Ga", 0.1667, 0.8333, 0.2343], ["Ga", 0.0, 0.0, 0.2343], ["Ga", 0.1667, 0.3333, 0.2343], ["Ga", 0.3333, 0.6667, 0.2343], ["Ga", 0.3333, 0.1667, 0.2343], ["Ga", 0.5, 0.5, 0.2343], ["Ga", 0.6667, 0.8333, 0.2343], ["Ga", 0.5, 0.0, 0.2343], ["Ga", 0.6667, 0.3333, 0.2343], ["Ga", 0.8333, 0.6667, 0.2343], ["Ga", 0.8333, 0.1667, 0.2343], ["N", 0.1667, 0.6667, 0.2487], ["N", 0.3333, 1.0, 0.2487], ["N", 0.1667, 0.1667, 0.2487], ["N", 0.3333, 0.5, 0.2487], ["N", 0.5, 0.8333, 0.2487], ["N", 0.5, 0.3333, 0.2487], ["N", 0.6667, 0.6667, 0.2487], ["N", 0.8333, 1.0, 0.2487], ["N", 0.6667, 0.1667, 0.2487], ["N", 0.8333, 0.5, 0.2487], ["N", 0.0, 0.8333, 0.2487], ["N", 1.0, 0.3333, 0.2487], ["H", 0.3333, 1.0, 0.2717], ["H", 0.1667, 0.1667, 0.2717], ["H", 0.3333, 0.5, 0.2717], ["H", 0.5, 0.8333, 0.2717], ["H", 0.6667, 0.6667, 0.2717], ["H", 0.6667, 0.1667, 0.2717], ["H", 0.8333, 0.5, 0.2717], ["H", 0.0, 0.8333, 0.2717], ["H", 1.0, 0.3333, 0.2717], ["O", 0.495, 0.0277, 0.6754], ["O", 0.7427, 0.032, 0.7958], ["O", 0.474, 0.5244, 0.6723], ["O", 0.9855, 0.4417, 0.7195], ["O", 0.0166, 0.9719, 0.7826], ["O", 0.0843, 0.031, 0.8495], ["Zr", 0.8109, 0.4866, 0.6996], ["Hf", 0.6941, 0.1744, 0.9336], ["O", 0.2558, 0.343, 0.7337], ["Zr", 0.8549, 0.9696, 0.7052], ["O", 0.7263, 0.2964, 0.7319], ["O", 0.0494, 0.8267, 0.9041], ["Hf", 0.8421, 0.9875, 0.9318], ["O", 0.4882, 0.0565, 0.7328], ["O", 0.1814, 0.3697, 0.9597], ["O", 0.4904, 0.578, 0.7306], ["O", 0.582, 0.1199, 0.7868], ["Hf", 0.6523, 0.6377, 0.9309], ["O", 0.9495, 0.311, 0.7848], ["Zr", 0.926, 0.8576, 0.8707], ["O", 0.3513, 0.1918, 0.6761], ["O", 0.2676, 0.3664, 0.8445], ["O", 0.1538, 0.9744, 0.7314], ["Hf", 0.2077, 0.7321, 0.811], ["O", 0.6222, 0.4706, 0.9065], ["Hf", 0.4187, 0.056, 0.8713], ["O", 0.5239, 0.9982, 0.9576], ["O", 0.6737, 0.8227, 0.9574], ["O", 0.384, 0.2108, 0.7322], ["O", 0.147, 0.8297, 0.9579], ["Hf", 0.9497, 0.4704, 0.7639], ["O", 0.5068, 0.4763, 0.959], ["O", 0.1175, 0.7177, 0.7355], ["O", 0.8385, 0.8153, 0.7331], ["O", 0.5501, 0.2056, 0.9048], ["O", 0.8922, 0.535, 0.8947], ["O", 0.3678, 0.5015, 0.7957], ["O", 0.7128, 0.0188, 0.7291], ["O", 0.8226, 0.6569, 0.9551], ["O", 0.8105, 0.7065, 0.7878], ["Zr", 0.7017, 0.3761, 0.8785], ["Hf", 0.7981, 0.5546, 0.8175], ["O", 0.6182, 0.771, 0.7727], ["O", 0.3552, 0.1899, 0.8464], ["O", 0.5751, 0.447, 0.7794], ["Zr", 0.143, 0.9865, 0.9333], ["O", 0.0181, 0.0574, 0.9047], ["Hf", 0.4213, 0.3664, 0.8167], ["O", 0.0099, 0.1413, 0.729], ["O", 0.8431, 0.4194, 0.8428], ["O", 0.1481, 0.5602, 0.8386], ["O", 0.0024, 0.5482, 0.6707], ["O", 0.7941, 0.8677, 0.8395], ["Hf", 0.6756, 0.6175, 0.7511], ["Zr", 0.2091, 0.033, 0.8165], ["O", 0.8162, 0.287, 0.8989], ["Zr", 0.0093, 0.4377, 0.8755], ["Hf", 0.5611, 0.2566, 0.7614], ["O", 0.3137, 0.1493, 0.9598], ["Hf", 0.6691, 0.1408, 0.7014], ["O", 0.6645, 0.8404, 0.6761], ["O", 0.1707, 0.3376, 0.6732], ["O", 0.9977, 0.6304, 0.7935], ["O", 0.3665, 0.1876, 0.7884], ["O", 0.4523, 0.7969, 0.7312], ["O", 0.1814, 0.8774, 0.7873], ["Hf", 0.3273, 0.0303, 0.7041], ["O", 0.6132, 0.4482, 0.7183], ["Zr", 0.1946, 0.2207, 0.8784], ["O", 0.632, 0.2947, 0.9585], ["Zr", 0.2625, 0.4904, 0.9257], ["O", 0.7599, 0.3787, 0.7887], ["O", 0.2897, 0.104, 0.9008], ["O", 0.8021, 0.6245, 0.6739], ["O", 0.6112, 0.1705, 0.8501], ["O", 0.1464, 0.5842, 0.9079], ["O", 0.9661, 0.2753, 0.8408], ["Hf", 0.134, 0.3855, 0.8121], ["O", 0.2803, 0.9113, 0.8394], ["O", 0.9905, 0.989, 0.9608], ["O", 0.8363, 0.1528, 0.6776], ["O", 0.6111, 0.4491, 0.8401], ["O", 0.2037, 0.8526, 0.6774], ["Zr", 0.1796, 0.1528, 0.7547], ["O", 0.6804, 0.999, 0.9128], ["Hf", 0.0124, 0.7974, 0.7579], ["Zr", 0.0155, 0.6439, 0.9296], ["O", 0.1681, 0.2309, 0.7949], ["O", 0.3359, 0.3533, 0.9097], ["O", 0.8515, 0.5852, 0.7426], ["O", 0.1139, 0.346, 0.8939], ["O", 0.4028, 0.902, 0.8965], ["Hf", 0.8079, 0.8929, 0.7974], ["O", 0.835, 0.1475, 0.9584], ["O", 0.1661, 0.5455, 0.7781], ["O", 0.2522, 0.5551, 0.7183], ["O", 0.7834, 0.8087, 0.9054], ["O", 0.4778, 0.651, 0.9142], ["Hf", 0.4605, 0.2968, 0.9318], ["O", 0.3369, 0.6798, 0.9571], ["O", 0.9802, 0.9842, 0.6735], ["O", 0.9149, 0.7038, 0.8461], ["O", 0.6988, 0.3145, 0.6731], ["Hf", 0.1628, 0.6597, 0.6981], ["Zr", 0.4801, 0.7008, 0.6958], ["Hf", 0.3675, 0.624, 0.7628], ["O", 0.9791, 0.5048, 0.9602], ["Hf", 0.5722, 0.9503, 0.7649], ["O", 0.3911, 0.7924, 0.7891], ["Zr", 0.772, 0.2234, 0.8165], ["Hf", 0.0935, 0.3389, 0.7112], ["O", 0.3309, 0.6949, 0.6695], ["Zr", 0.4827, 0.834, 0.9276], ["Hf", 0.4173, 0.377, 0.7051]]}, "definitions": "The barrier for holes is the channel's valence edge less the insulator's, and that for electrons is the insulator's conduction edge less the channel's. By our own rule, the glass's valence edge passes over one filled level for every 20 anions, which in oxides usually puts it 0.2 to 0.7 eV under the highest, and with nitrogen can put it further. Its conduction edge passes over up to as many empty levels that are spread over fewer than ten atoms.", "run_times": ["r²SCAN and HSE06 on the channel's crystal (4 atoms): 11 s on 16 vCPUs (Intel Xeon).", "melt, quench and vibrations of the glass with PET-MAD, 6 runs (99 atoms): 1,323 to 3,395 s each on 4 vCPUs (AMD EPYC, Intel Xeon).", "r²SCAN relaxation of the glass in the DFT code, 6 runs (99 atoms): 97 to 280 s each on 16 vCPUs (AMD EPYC, Intel Xeon).", "levels of the glass in the DFT code, once with HSE06 and twice with dielectric-dependent PBE0, 6 runs (99 atoms): 339 to 911 s each on 16 vCPUs (AMD EPYC, Intel Xeon).", "melt and quench of the insulator on the channel with PET-MAD, 10 runs (282 atoms): 814 to 1,412 s each on 16 vCPUs (AMD EPYC, Intel Xeon).", "r²SCAN relaxation of the stack in the DFT code, 10 runs (372 atoms): 387 to 1,200 s each on 16 vCPUs (AMD EPYC, Intel Xeon)."]}